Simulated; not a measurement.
{"formula": "BaCaLa", "space_group": "P4/nmm", "property": "plasma frequency and Fermi velocity", "method": {"name": "r²SCAN", "program": "The DFT code and BoltzTraP2 26.3.1", "known_error": "In our tests on 28 metals, its plasma frequencies missed the measured ones by 13% in the median and were mostly too high, most of all in the magnets Fe and FeSn, at 1.7 and 2.6 times the measured."}, "notes": ["BoltzTraP2 interpolated the bands from 514 irreducible k-points. The sums over the Fermi surface are at 300 K, without spin–orbit coupling. The plasma frequency is Drude's, unscreened. All electrons are taken to have one mean free path λ, which isn't calculated. Correlations that make electrons heavier are left out.", "These are the figures of the magnetic order that is given, and can change much with that order."], "caution": "The crystal's structure or ground state is in some doubt; see the notes after the results.", "values": {"plasma_frequency_eV": 1.86, "rms_fermi_velocity_1e5_m_per_s": 2.57, "resistivity_times_mean_free_path_1e-16_ohm_m2": 39.3, "lowest_plasma_frequency_eV": 0.93, "highest_plasma_frequency_eV": 2.19, "resistivity_times_mean_free_path_along_best_axis_1e-16_ohm_m2": 28.6, "resistivity_times_mean_free_path_along_worst_axis_1e-16_ohm_m2": 157}, "structure": {"origin_choice": 2, "cell": {"a": 4.05, "c": 17.767}, "sites": [["Ba", "2c", 0.25, 0.25, 0.1038], ["Ca", "2c", 0.25, 0.25, 0.7179], ["La", "2c", 0.25, 0.25, 0.4338]], "relaxed_in": "r²SCAN", "starting_structure": "a calculated one from the Alexandria database"}, "ground_state": {"method": "r²SCAN", "program": "dft", "energy_above_hull_meV_per_atom": 34, "magnetic_order": "antiferromagnetic"}, "notes_on_the_results": {"notes": ["The plasma frequency is 2.19 eV in the ab plane and 0.93 along c, with a root mean square of 1.86. On their own k-mesh, these sums have 0.97 states per eV and atom at the Fermi level.", "The resistivity times λ is 28.6 × 10⁻¹⁶ Ω m² in the ab plane and 157 along c, with a harmonic mean of 39.3.", "The remaining notes are on the crystal's structure and ground state.", "The crystal's relaxation began in space group Pmmn with 6 atoms in the primitive cell, and ended within 0.03 Å of the higher symmetry of space group P4/nmm.", "DFT often gives a metal weak moments that the real one lacks, so this one's may not be real."]}, "run_times": {"this_property": ["r²SCAN single point with band energies, 7 runs (12 atoms, 144 k-points, spin-polarised): from 90 s (bands at 40 k-points) to 3.4 min (bands at 514 k-points) on 16 vCPUs (AMD EPYC), summing to 17 min.", "BoltzTraP2, band interpolation and Boltzmann transport, 4 runs (12 atoms, 28 bands): from 3 s (105 irreducible k-points) to 7 s (514 irreducible k-points) on 4 vCPUs (Intel Xeon), summing to 18 s.", "Together these used 4.5 vCPU-hours."]}}